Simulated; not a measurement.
{"case": "H as an interstitial at the interface of Ti₃SiC₂(0001) on 4H-SiC(0001)", "method": "The results below are calculated by density functional theory, and not measured. Each follows the name of its functional. The learned potential PET-MAD relaxed 126 starting structures. From its lowest, the roomiest holes and displacements of the best, r²SCAN in our DFT code (PAW, 500 eV, Gaussian smearing of 0.1 eV) relaxed 29 to 0.02 eV/Å on a shifted 4×4 k-mesh, and gave the listed sites' values on 8×8. The slab has a dipole correction. Its two ends are held, at the distance that PET-MAD's relaxation or else the clean cell gave, unless r²SCAN's stress across it was over 0.3 GPa and so reset that. HSE06, also in our DFT code, ran on the whole cell at r²SCAN's structures. Its value is its difference from r²SCAN on 4×4, added to r²SCAN's. Taking that on 3×3 instead moves the energies and shifts that are given by up to 0.01 eV. For 4 of HSE06's sites our DFT code warned that a state with a gap or unpaired electrons might lie lower, which wasn't pursued. Band edges are the bulk crystal's in the same functional, placed in the cell by the potential at its atoms. A site has spin only where a moment is given. Nothing has spin–orbit coupling.", "check_against_measurements": "Too few measurements were found to check this method on compounds: r²SCAN missed 5 measured shifts of the barrier, all but one by hydrogen at an unknown density, by 0.06 eV (root mean square), against 0.14 eV for guessing no change. At contacts on Si and Ge the same method failed its checks of both segregation energies and shifts. No measurement tested a segregation or partition energy at a contact on a compound, which site is lowest, the barriers themselves, or any value in HSE06 or at the lower density.", "numerical_checks": "In 24 cases at contacts, r²SCAN single points in VASP came within 0.08 eV of our DFT code's for one segregation energy each and any shift, and a finer k-mesh moved those by up to 0.04 eV. A longer search found no lower site for that energy but for a form of Se in Si that only a dense sheet can take. A slab thinner by a fifth moved four dopants' energies at one contact by up to 0.07 eV from the semiconductor's interior and 0.13 eV from the metal's.", "limits": "This is one ordered interface at 0 K, with one dopant atom in each cell. It has no steps, dislocations, vacancies, clusters or second phases, which can dominate a real sample, and nothing tests whether so much of the dopant would dissolve.", "interface": "Calculated figures here are r²SCAN's, unless another method is named. Ti₃SiC₂ (MAX phase, space group P6_3/mmc, with a = 3.07 and c = 17.68 Å before straining) is laid with its (0001) face on 4H-SiC(0001), and its [1 0 −1 0] direction along the semiconductor's [1 0 −1 0]. The semiconductor has r²SCAN's own lattice, and the contact is strained to fit it, by +0.3% both along that direction and across it. This orientation was picked because it fits a small cell, and needn't be the one in which a real film grows. The 4H-SiC ends in a plane of 4 Si. The next plane has 4 Ti, and the one over it 4 C. The bonds from the semiconductor to the contact, up to 1.2 times the sum of the covalent radii, are 12 Si–Ti of 2.72 Å and 4 C–Ti of 2.70 Å. The contact's interior is taken around its first Si plane, and so has only the Ti sites next to Si. The slab has 23 Å of the semiconductor under 16 Å of the contact. The contact's far face is held on the strained crystal's sites, and is covered by 4 hydrogen atoms, since it turned magnetic when bare. Hydrogen closes every bond of the semiconductor's far face. A thick or doped crystal would screen the semiconductor's polarisation, but this slab doesn't, so an electron's energy falls by 0.024 eV for each Å of depth. The learned potential PET-MAD searched over where the contact begins and how the two lie, and r²SCAN relaxed 3 of its lowest structures. The lowest of those was taken, with chemical potentials in the middle of their range. Short anneals with that potential then found no lower arrangement of the same atoms. The search may have missed a lower structure, and kept only abrupt ones, so any mixing or further reaction of the two crystals is left out. The structure wasn't compared with a measured one.", "definitions": "The segregation energy is that of the cell with H on the lowest site found at the interface, less that with it on the lowest found in one side's interior, both as an interstitial. It is negative where the dopant prefers the interface, which reaches from about 2.6 Å under the boundary to 4.1 Å over it. The boundary is the height at which 4H-SiC, below, meets Ti₃SiC₂. The energies in sites count from that lowest site at the interface. Every cell is neutral and has one dopant, so in an interior too the dopants form a sheet. Its carriers can pass to the other side, 1 to 2 nm away, so that reference isn't a bulk crystal's at a set Fermi level. The shift is the doped cell's barrier for electrons less the clean cell's, from the electrostatic potential at the deep atoms of each side, so that it includes any band bending in the first 1 to 2 nm. The barrier for holes changes by as much the other way. A barrier lies between the Fermi level and a band edge of bulk 4H-SiC, and is negative where the Fermi level is in that band. It wasn't tried in place of C, Si or Ti, where it may lie lower.", "warnings": ["There is no value at a lower density, so how far the results are from a lone dopant's is untested.", "Inside 4H-SiC the dopant trades some charge with Ti₃SiC₂, which lowers that reference by an amount that depends on its depth and density.", "Some of these results are doubtful; see the notes after them."], "dopant_density_in_1e14_per_cm2": 3.05, "segregation_energy_eV": {"from the interior of 4H-SiC": {"r2SCAN": -2.41, "HSE06": null}, "from the interior of Ti₃SiC₂": {"r2SCAN": -0.04, "HSE06": -0.08}}, "electron_barrier_shift_eV": {"r2SCAN": -0.25, "HSE06": -0.29}, "lowest_site_at_the_interface": {"relaxed_in": "r2SCAN", "place": "the interface", "sort": "as an interstitial", "height_over_the_boundary_A": 0.2, "neighbours": "3 Ti at 1.96 Å"}, "partition_energy_eV": {"inside Ti₃SiC₂ less inside 4H-SiC": {"r2SCAN": -2.36, "HSE06": null}}, "barriers_eV": {"r2SCAN": {"clean": {"for electrons": 1.03, "for holes": 1.57}, "doped": {"for electrons": 0.78, "for holes": 1.82}}, "HSE06": {"clean": {"for electrons": 1.17, "for holes": 1.96}, "doped": {"for electrons": 0.88, "for holes": 2.25}}}, "sites": [{"relaxed_in": "r2SCAN", "place": "the interior of 4H-SiC", "sort": "as an interstitial", "height_over_the_boundary_A": -15.5, "neighbours": "3 Si at 1.86 to 1.87 Å", "moment_muB": {"r2SCAN": 0.8}, "counts_as_the_interface": false, "energy_eV": {"r2SCAN": 2.41, "HSE06": null}, "raises_the_upper_ends_levels_against_the_lowers_by_eV": {"r2SCAN": -1.37}}, {"relaxed_in": "r2SCAN", "place": "the interior of 4H-SiC", "sort": "as an interstitial", "height_over_the_boundary_A": -15.5, "neighbours": "3 Si at 1.86 Å", "moment_muB": {"r2SCAN": 0.8}, "counts_as_the_interface": false, "energy_eV": {"r2SCAN": 2.41}, "raises_the_upper_ends_levels_against_the_lowers_by_eV": {"r2SCAN": -1.37}}, {"relaxed_in": "r2SCAN", "place": "the interface", "sort": "as an interstitial", "height_over_the_boundary_A": 0.2, "neighbours": "3 Ti at 1.96 Å", "counts_as_the_interface": true, "energy_eV": {"r2SCAN": 0.0, "HSE06": 0.0}, "electron_barrier_shift_eV": {"r2SCAN": -0.25, "HSE06": -0.29}}, {"relaxed_in": "r2SCAN", "place": "the interface", "sort": "as an interstitial", "height_over_the_boundary_A": 0.3, "neighbours": "1 Si at 1.57 Å and 3 Ti at 1.96 Å", "counts_as_the_interface": true, "energy_eV": {"r2SCAN": 0.04, "HSE06": 0.13}, "electron_barrier_shift_eV": {"r2SCAN": -0.48, "HSE06": -0.54}}, {"relaxed_in": "r2SCAN", "place": "the interface", "sort": "as an interstitial", "height_over_the_boundary_A": 3.3, "neighbours": "1 C at 1.18 Å and 3 Ti at 1.84 Å", "counts_as_the_interface": true, "energy_eV": {"r2SCAN": 0.64}, "electron_barrier_shift_eV": {"r2SCAN": -0.15}}, {"relaxed_in": "r2SCAN", "place": "the interface", "sort": "as an interstitial", "height_over_the_boundary_A": 3.6, "neighbours": "1 C at 1.17 Å and 3 Ti at 1.84 to 1.85 Å", "counts_as_the_interface": true, "energy_eV": {"r2SCAN": 0.67}, "electron_barrier_shift_eV": {"r2SCAN": -0.11}}, {"relaxed_in": "r2SCAN", "place": "the interior of Ti₃SiC₂", "sort": "as an interstitial", "height_over_the_boundary_A": 6.8, "neighbours": "3 Ti at 2.02 to 2.03 Å", "counts_as_the_interface": false, "energy_eV": {"r2SCAN": 0.12}}, {"relaxed_in": "r2SCAN", "place": "the interior of Ti₃SiC₂", "sort": "as an interstitial", "height_over_the_boundary_A": 7.8, "neighbours": "2 Ti at 2.00 Å", "counts_as_the_interface": false, "energy_eV": {"r2SCAN": 0.04, "HSE06": 0.08}}], "change_in_an_electrons_potential_energy": {"about": "In r²SCAN, with the dopant on that lowest site: the median over the other atoms in slices of 4 Å, against the deep atoms of 4H-SiC.", "height_over_the_boundary_A": [-24, -22, -18, -14, -10, -6, -2, 2, 6, 10, 13, 17], "eV": [0.0, 0.0, 0.0, 0.0, 0.0, 0.0, 0.01, 0.1, 0.22, 0.26, 0.25, 0.24]}, "why_null": ["For HSE06's segregation energy from 4H-SiC, HSE06's partition energy and an energy in sites: the metal took on a moment far from the dopant, which the clean cell wasn't allowed."], "structures": {"about": "Cartesian positions in Å, both relaxed in r²SCAN. The doped one has the lowest site at the interface, and began with the dopant in a hole of the clean one. Atoms count from 1.", "cell": [[6.1552, 0.0, 0.0], [-3.0776, 5.3306, 0.0], [0.0, 0.0, 56.535]], "boundary_z": 31.9, "held_atoms": [1, 2, 9, 10, 17, 18, 25, 26, 33, 34, 35, 36, 109, 110, 116, 117, 123, 124, 130, 131, 133, 134, 135, 136], "clean": ["C -0.002 3.566 7.616", "Si 1.537 4.454 8.207", "C 1.536 4.454 10.091", "Si -0.002 0.012 10.726", "C -0.003 0.012 12.617", "Si 1.536 4.454 13.245", "C 1.536 4.454 15.129", "Si -0.003 3.566 15.763", "C 1.537 0.900 7.616", "Si 3.075 1.789 8.207", "C 3.075 1.789 10.091", "Si -1.541 2.677 10.726", "C -1.541 2.677 12.617", "Si 3.075 1.789 13.245", "C 3.075 1.789 15.129", "Si 1.536 0.900 15.763", "C 3.075 3.566 7.616", "Si -1.541 4.454 8.207", "C -1.541 4.454 10.091", "Si 3.075 0.012 10.726", "C 3.075 0.012 12.617", "Si -1.541 4.454 13.245", "C -1.541 4.454 15.129", "Si 3.075 3.565 15.763", "C 4.614 0.900 7.616", "Si -0.002 1.789 8.207", "C -0.002 1.789 10.091", "Si 1.536 2.677 10.726", "C 1.536 2.677 12.617", "Si -0.003 1.789 13.245", "C -0.003 1.789 15.129", "Si 4.614 0.900 15.763", "H -0.002 3.566 6.517", "H 1.537 0.900 6.517", "H 3.075 3.566 6.517", "H 4.614 0.900 6.517", "C -0.003 3.565 17.654", "Si 1.536 4.454 18.282", "C 1.536 4.454 20.166", "Si -0.003 0.011 20.800", "C -0.002 0.011 22.691", "Si 1.537 4.453 23.319", "C 1.537 4.453 25.203", "Si -0.002 3.565 25.838", "C -0.001 3.564 27.730", "Si 1.538 4.453 28.356", "C 1.538 4.452 30.233", "Si 0.000 0.010 30.877", "C 1.536 0.900 17.654", "Si 3.075 1.788 18.282", "C 3.075 1.788 20.166", "Si -1.541 2.677 20.800", "C -1.541 2.676 22.691", "Si 3.075 1.788 23.319", "C 3.076 1.788 25.203", "Si 1.537 0.899 25.838", "C 1.538 0.899 27.730", "Si 3.077 1.787 28.355", "C 3.077 1.787 30.232", "Si -1.539 2.675 30.877", "C 3.075 3.565 17.654", "Si -1.542 4.454 18.281", "C -1.541 4.454 20.166", "Si 3.075 0.011 20.800", "C 3.075 0.011 22.691", "Si -1.541 4.453 23.319", "C -1.541 4.453 25.203", "Si 3.076 3.565 25.838", "C 3.076 3.564 27.730", "Si -1.540 4.453 28.356", "C -1.539 4.452 30.233", "Si 3.077 0.010 30.877", "C 4.614 0.900 17.654", "Si -0.003 1.788 18.282", "C -0.003 1.788 20.166", "Si 1.536 2.677 20.801", "C 1.536 2.676 22.691", "Si -0.002 1.788 23.319", "C -0.002 1.788 25.203", "Si 4.615 0.899 25.838", "C 4.615 0.899 27.730", "Si -0.001 1.787 28.355", "C 0.000 1.787 30.232", "Si 1.538 2.675 30.877", "Ti 0.002 0.009 35.308", "Ti 3.081 3.563 37.697", "Ti -1.539 4.452 32.931", "C -1.536 4.451 36.610", "C 3.080 3.563 34.055", "Ti -1.537 2.675 35.308", "Ti 4.619 0.898 37.697", "Ti 0.000 1.787 32.931", "C 0.003 1.786 36.610", "C 4.619 0.898 34.055", "Ti 3.080 0.009 35.308", "Ti 0.003 3.563 37.697", "Ti 1.539 4.452 32.931", "C 1.542 4.451 36.610", "C 0.002 3.563 34.055", "Ti 1.541 2.675 35.308", "Ti 1.542 0.898 37.697", "Ti 3.078 1.787 32.931", "C 3.080 1.786 36.610", "C 1.541 0.898 34.055", "Ti 3.086 3.561 41.746", "Si 0.005 0.009 39.733", "C -1.529 4.449 42.856", "Ti 0.011 0.006 44.130", "Ti -1.525 4.447 46.520", "Si 0.014 0.005 48.549", "C 3.089 3.560 45.419", "Ti 4.625 0.896 41.746", "Si -1.534 2.674 39.733", "C 0.010 1.784 42.856", "Ti -1.528 2.672 44.130", "Ti 0.014 1.782 46.520", "Si -1.525 2.670 48.549", "C 4.628 0.894 45.419", "Ti 0.008 3.561 41.746", "Si 3.082 0.009 39.733", "C 1.548 4.449 42.856", "Ti 3.088 0.006 44.130", "Ti 1.553 4.447 46.520", "Si 3.092 0.005 48.549", "C 0.011 3.560 45.419", "Ti 1.547 0.896 41.746", "Si 1.544 2.674 39.733", "C 3.087 1.784 42.856", "Ti 1.550 2.672 44.130", "Ti 3.092 1.782 46.520", "Si 1.553 2.670 48.549", "C 1.550 0.894 45.419", "H 0.014 0.005 50.035", "H -1.525 2.670 50.035", "H 3.092 0.005 50.035", "H 1.552 2.670 50.035"], "doped": ["C -0.002 3.566 7.567", "Si 1.537 4.454 8.157", "C 1.538 4.453 10.042", "Si -0.001 0.011 10.678", "C 0.001 0.010 12.570", "Si 1.540 4.452 13.198", "C 1.541 4.451 15.083", "Si 0.002 3.563 15.718", "C 1.537 0.900 7.567", "Si 3.075 1.789 8.157", "C 3.077 1.788 10.042", "Si -1.540 2.676 10.678", "C -1.538 2.676 12.569", "Si 3.078 1.787 13.198", "C 3.080 1.786 15.083", "Si 1.541 0.898 15.718", "C 3.075 3.566 7.567", "Si -1.541 4.454 8.157", "C -1.540 4.453 10.042", "Si 3.077 0.011 10.678", "C 3.078 0.010 12.569", "Si -1.538 4.452 13.198", "C -1.537 4.451 15.083", "Si 3.080 3.563 15.718", "C 4.614 0.900 7.567", "Si -0.002 1.789 8.157", "C -0.001 1.788 10.042", "Si 1.538 2.676 10.678", "C 1.539 2.676 12.570", "Si 0.001 1.787 13.198", "C 0.002 1.786 15.083", "Si 4.619 0.898 15.718", "H -0.002 3.566 6.467", "H 1.537 0.900 6.467", "H 3.075 3.566 6.467", "H 4.614 0.900 6.467", "C 0.004 3.562 17.610", "Si 1.543 4.451 18.238", "C 1.544 4.450 20.123", "Si 0.005 0.008 20.758", "C 0.006 0.008 22.650", "Si 1.545 4.449 23.278", "C 1.546 4.449 25.163", "Si 0.007 3.562 25.798", "C 0.007 3.563 27.690", "Si 1.546 4.449 28.321", "C 1.546 4.449 30.200", "Si 0.007 0.023 30.831", "C 1.543 0.897 17.610", "Si 3.081 1.785 18.238", "C 3.082 1.785 20.123", "Si -1.534 2.673 20.758", "C -1.533 2.673 22.650", "Si 3.084 1.784 23.277", "C 3.084 1.784 25.163", "Si 1.547 0.895 25.798", "C 1.548 0.895 27.690", "Si 3.085 1.784 28.321", "C 3.085 1.784 30.199", "Si -1.518 2.665 30.831", "C 3.081 3.562 17.610", "Si -1.535 4.450 18.238", "C -1.534 4.450 20.123", "Si 3.083 0.008 20.758", "C 3.083 0.007 22.650", "Si -1.533 4.449 23.278", "C -1.533 4.449 25.163", "Si 3.084 3.561 25.800", "C 3.085 3.561 27.693", "Si -1.532 4.449 28.321", "C -1.532 4.449 30.199", "Si 3.085 0.008 30.860", "C 4.620 0.897 17.610", "Si 0.004 1.785 18.238", "C 0.005 1.785 20.123", "Si 1.544 2.673 20.758", "C 1.545 2.673 22.650", "Si 0.006 1.784 23.278", "C 0.007 1.784 25.164", "Si 4.622 0.895 25.798", "C 4.622 0.895 27.690", "Si 0.007 1.784 28.305", "C 0.008 1.784 30.176", "Si 1.533 2.665 30.831", "Ti 0.007 0.009 35.297", "Ti 3.082 3.564 37.704", "Ti -1.545 4.441 32.913", "C -1.529 4.451 36.605", "C 3.084 3.562 34.138", "Ti -1.529 2.672 35.299", "Ti 4.622 0.897 37.702", "Ti 0.008 1.784 32.899", "C 0.007 1.785 36.612", "C 4.622 0.896 34.043", "Ti 3.085 0.008 35.296", "Ti 0.006 3.563 37.702", "Ti 1.561 4.441 32.910", "C 1.545 4.451 36.606", "C 0.007 3.563 34.043", "Ti 1.545 2.674 35.297", "Ti 1.545 0.897 37.700", "Ti 3.086 1.801 32.913", "C 3.085 1.783 36.605", "C 1.549 0.895 34.042", "Ti 3.088 3.560 41.751", "Si 0.011 0.008 39.729", "C -1.527 4.448 42.859", "Ti 0.012 0.006 44.131", "Ti -1.525 4.447 46.520", "Si 0.014 0.005 48.549", "C 3.090 3.559 45.421", "Ti 4.627 0.894 41.748", "Si -1.536 2.676 39.731", "C 0.012 1.783 42.858", "Ti -1.526 2.671 44.131", "Ti 0.014 1.782 46.520", "Si -1.525 2.670 48.549", "C 4.629 0.894 45.421", "Ti 0.011 3.561 41.748", "Si 3.085 0.008 39.729", "C 1.550 4.448 42.859", "Ti 3.090 0.005 44.131", "Ti 1.553 4.447 46.520", "Si 3.092 0.005 48.549", "C 0.012 3.559 45.421", "Ti 1.549 0.895 41.750", "Si 1.548 2.670 39.729", "C 3.089 1.783 42.859", "Ti 1.551 2.671 44.131", "Ti 3.092 1.782 46.520", "Si 1.553 2.670 48.549", "C 1.551 0.894 45.421", "H 0.014 0.005 50.035", "H -1.525 2.670 50.035", "H 3.092 0.005 50.035", "H 1.552 2.670 50.035", "H 3.088 3.559 32.056"]}, "notes_on_the_results": {"warnings": ["In r²SCAN a site at the interface is only 0.04 eV over the interface's lowest and gives a shift of −0.48 eV, so the shift hangs on which is taken.", "The clean cell has a built-in field, so its band edges are followed to the boundary, and in r²SCAN its barriers change by 0.02 eV for each Å by which that is placed differently."]}, "run_times": ["r²SCAN relaxation in our DFT code, 45 runs (136 to 137 atoms): 79 to 625 s each on 16 vCPUs (AMD EPYC, Intel Xeon).", "search of the dopant's sites with the learned potential PET-MAD (136 atoms): 326 s on 16 vCPUs (Intel Xeon).", "r²SCAN single point in our DFT code, 19 runs (136 to 137 atoms): 48 to 454 s each on 16 vCPUs (AMD EPYC).", "r²SCAN single point in our DFT code, 2 runs (137 atoms): 338 to 348 s each on 32 vCPUs (AMD EPYC).", "HSE06 single point in our DFT code, 7 runs (136 to 137 atoms): 195 to 587 s each on 32 vCPUs (AMD EPYC).", "HSE06 single point in our DFT code, 4 runs (136 to 137 atoms): 201 to 284 s each on 16 vCPUs (AMD EPYC).", "r²SCAN band edges of a bulk crystal in our DFT code, 2 runs (8 atoms): 7 s each on 16 vCPUs (AMD EPYC).", "HSE06 band edges of a bulk crystal in our DFT code (8 atoms): 13 s on 16 vCPUs (AMD EPYC)."]}